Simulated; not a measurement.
{"material": "Al0.75Sc0.25N with Ga on 16.7% of the cation sites, as a (0001) film at 0% biaxial strain", "series": ["Al0.75Sc0.25N with 8 X on cation sites, in a cell of 48 formula units, as a film at 0% strain: the element X changes", "Al0.75Sc0.25N with n Ga on cation sites, in a cell of 48 formula units, as a film at 0% strain: the number n changes", "Al0.75Sc0.25N with 8 Ga on cation sites, in a cell of 48 formula units, as a film: the strain changes"], "method": "Plane-wave PAW DFT in our DFT code, with static nuclei, in a neutral periodic cell of 48 formula units, Al28Sc12Ga8N48. Structures were searched with the learned potential PET-MAD, which also proposed the steps, and relaxed on r²SCAN+rVV10's forces at the k-point (¼, ¼, ¼). Values in r²SCAN, PBEsol and LDA are each relaxed again in that functional, on its own lattice, and HSE06's are single points on the r²SCAN+rVV10 structures. Energies, gaps and charges are taken on four k-points that include Γ, after a search for lower electronic states, which also tries spin in the main method, and in the others if the gap is narrow. A gap is between the last filled and the first empty level there, a defect's included. The smooth cutoff is centred at 570 eV, or 510 eV in HSE06. The film is a bulk cell with no surfaces, whose plane is held at this strain from the same composition's stress-free wurtzite phase (positive is tensile). Its height is free. The cations are in one fixed quasi-random arrangement. Coordinations are Hoppe's effective ones, with their weighted bond lengths. The layered structure is the wurtzite's own cell, relaxed with each column's mean buckling held at zero, so it needn't be a minimum. Two cells' levels are lined up by the mean electrostatic potential at their N atoms. There is no vibrational, surface or interface energy.", "known_errors": ["The checks against measurements give mean differences, for r²SCAN+rVV10 unless another method is named. Our marks were set beforehand. A value's is in brackets, and changes between compositions or stresses have to be within 50% of their size, with 80% going the right way.", "The lattice constant a, against AlScN and GaScN films: 0.8% off on 13 values (mark 1%); the changes are 31% off; 9 of 9 go the right way. This met our marks.", "The ratio c/a, against AlScN, AlBN, GaScN and ZnMgO films: 0.9% off on 20 values (mark 1.5%); the changes are 33% off; 12 of 12 go the right way. This met our marks.", "The HSE06 gap, against AlScN, AlBN, AlYN and ZnMgO films: 12% off on 13 values (mark 10%); the changes are 39% off; 7 of 8 go the right way. This missed our marks.", "The dopant's share past which rock salt is lower than wurtzite, against where it first appears in films: 33% off on 4 values (mark 25%). This missed our marks. It's 49% against 35 to 40% in AlScN, 37% against 58% in ZnMgO, and 19% against 30% in AlCrN.", "Other dopants weren't checked, nor the effects of vacancies or strain.", "VASP's r²SCAN+rVV10 differs by 1% on 7 energies (of 339 meV per formula unit on average).", "In undoped crystals, on 33 energies (of 350 meV per formula unit on average), the differences from the RPA are 3% for r²SCAN+rVV10, 5% for r²SCAN, 9% for PBEsol, 6% for LDA and 4% for HSE06.", "A doped cell's stress-free phases are searched twice, the second time harder. So a lower form may remain.", "Another quasi-random arrangement of the dopants changed 36 energies between phases by 5% on average, and 27 meV per formula unit at most."], "energy_over_the_wurtzite_phase_meV_per_formula_unit": {"layered hexagonal (held flat)": {"r²SCAN+rVV10": 331.4, "r²SCAN": 339.0, "PBEsol": 293.1, "LDA": 295.2, "HSE06": 331.8, "methods_agree_on_the_sign": "yes"}}, "lowest_of_these": {"r²SCAN+rVV10": "wurtzite", "r²SCAN": "wurtzite", "PBEsol": "wurtzite", "LDA": "wurtzite", "HSE06": "wurtzite"}, "changes": {"from": "Al0.75Sc0.25N with Ga on 16.7% of the cation sites, stress-free", "the layered hexagonal (held flat) phase's energy over the wurtzite phase's, in meV per formula unit": {"r²SCAN+rVV10": 165.5, "r²SCAN": 162.1, "PBEsol": 162.4, "LDA": 169.8, "HSE06": 165.8, "methods_agree_on_the_sign": "yes"}, "the wurtzite phase's gap, in eV": {"r²SCAN+rVV10": 0.0, "r²SCAN": 0.0, "PBEsol": 0.0, "LDA": -0.01, "HSE06": 0.0, "methods_agree_on_the_sign": "too close to tell"}, "the wurtzite phase's last filled and first empty levels, in eV": {"HSE06": [0.0, 0.0]}}, "phases": {"wurtzite": {"search": "PET-MAD relaxed 17 starts, of which 17 kept this phase, and r²SCAN+rVV10 refined 1.", "r²SCAN+rVV10": {"a_A": 3.228, "c_A": 5.052, "c_over_a": 1.565, "mean_u": 0.3883, "least_and_most_buckling_of_a_column_A": [0.37, 0.65], "volume_per_cation_site_A3": 22.79, "by_element": {"Al": {"coordination": 4.0, "bond_A": 1.901, "bader_charge_e": 2.5}, "Ga": {"coordination": 4.0, "bond_A": 1.957, "bader_charge_e": 1.65}, "Sc": {"coordination": 4.0, "bond_A": 2.073, "bader_charge_e": 1.89}, "N": {"coordination": 3.8, "bond_A": 1.939, "bader_charge_e": -2.2}}, "mean_stress_in_the_plane_GPa": 0.0}, "r²SCAN": {"a_A": 3.231, "c_A": 5.064}, "PBEsol": {"a_A": 3.232, "c_A": 5.05}, "LDA": {"a_A": 3.207, "c_A": 5.001}, "gap_eV": {"r²SCAN+rVV10": 3.93, "r²SCAN": 3.95, "PBEsol": 3.43, "LDA": 3.42, "HSE06": 4.79}}, "layered hexagonal (held flat)": {"r²SCAN+rVV10": {"a_A": 3.228, "c_A": 4.561, "c_over_a": 1.413, "mean_u": 0.5, "least_and_most_buckling_of_a_column_A": [0.0, 0.0], "volume_per_cation_site_A3": 20.57, "by_element": {"Al": {"coordination": 3.4, "bond_A": 1.84, "bader_charge_e": 2.52}, "Ga": {"coordination": 3.3, "bond_A": 1.865, "bader_charge_e": 1.71}, "Sc": {"coordination": 4.3, "bond_A": 2.037, "bader_charge_e": 1.86}, "N": {"coordination": 3.4, "bond_A": 1.881, "bader_charge_e": -2.22}}, "mean_stress_in_the_plane_GPa": -26.9}, "r²SCAN": {"a_A": 3.231, "c_A": 4.583}, "PBEsol": {"a_A": 3.232, "c_A": 4.547}, "LDA": {"a_A": 3.207, "c_A": 4.494}, "gap_eV": {"r²SCAN+rVV10": 2.22, "r²SCAN": 2.25, "PBEsol": 1.79, "LDA": 1.74, "HSE06": 3.02}, "last_filled_and_first_empty_levels'_shifts_from_the_wurtzite_phase_eV": {"HSE06": [1.36, -0.41]}}}, "r²SCAN+rVV10_structure_of_the_wurtzite_phase": {"cell_A": [[9.683, 0.0, 0.0], [0.0, 11.181, 0.0], [0.0, 0.0, 10.104]], "fractional_positions": {"Al": "0.9993 0.0039 0.0001; 0.1609 0.2511 0.0031; 0.9986 0.1630 0.2500; 0.1625 0.4121 0.2475; 0.9941 0.0013 0.5021; 0.9941 0.1665 0.7528; 0.0002 0.4995 0.9996; 0.1569 0.9207 0.2571; 0.9948 0.4982 0.5029; 0.1572 0.7534 0.5061; 0.9920 0.6655 0.7489; 0.1586 0.9195 0.7469; 0.3303 0.1725 0.2602; 0.5024 0.4086 0.2582; 0.5095 0.2490 0.4991; 0.3328 0.4966 0.0092; 0.5009 0.7494 0.9992; 0.5064 0.9213 0.2559; 0.5084 0.7509 0.5040; 0.5032 0.9140 0.7473; 0.8369 0.2467 0.0008; 0.6695 0.1615 0.2560; 0.8341 0.2493 0.5024; 0.6749 0.1645 0.7477; 0.8384 0.7499 0.9991; 0.8379 0.9206 0.2507; 0.6755 0.5004 0.5029; 0.8403 0.9167 0.7507", "Ga": "0.1540 0.2525 0.5003; 0.1587 0.4162 0.7554; 0.0023 0.6701 0.2535; 0.6737 0.9990 0.5046; 0.8377 0.4145 0.7530; 0.6672 0.5015 0.0008; 0.8337 0.7508 0.5019; 0.6752 0.6715 0.7545", "Sc": "0.1562 0.7509 0.9913; 0.3294 0.9996 0.0058; 0.5030 0.2528 0.0024; 0.3327 0.9951 0.4840; 0.3289 0.1645 0.7376; 0.5053 0.4170 0.7415; 0.3319 0.6723 0.2448; 0.3283 0.4970 0.4858; 0.3329 0.6689 0.7432; 0.6725 0.9957 0.9919; 0.8367 0.4122 0.2446; 0.6692 0.6712 0.2428", "N": "0.0004 0.0030 0.1899; 0.1624 0.2473 0.1939; 0.9922 0.1623 0.4386; 0.1453 0.4139 0.4330; 0.9972 0.0049 0.6903; 0.1465 0.2531 0.6922; 0.9990 0.1680 0.9425; 0.1655 0.4168 0.9508; 0.0131 0.5062 0.1851; 0.1590 0.7639 0.1948; 0.0014 0.6620 0.4474; 0.1455 0.9119 0.4433; 0.9984 0.5040 0.6910; 0.1481 0.7560 0.6973; 0.9835 0.6552 0.9346; 0.1545 0.9265 0.9334; 0.3311 0.0034 0.2233; 0.5017 0.2440 0.2098; 0.3342 0.1819 0.4504; 0.5176 0.4121 0.4481; 0.3322 0.9832 0.6930; 0.5158 0.2400 0.6866; 0.3219 0.1740 0.9442; 0.4962 0.4274 0.9457; 0.3343 0.4841 0.2040; 0.4998 0.7677 0.1845; 0.3319 0.6840 0.4575; 0.5170 0.9088 0.4413; 0.3217 0.4935 0.6876; 0.5143 0.7548 0.6898; 0.3406 0.6592 0.9575; 0.4971 0.9057 0.9333; 0.6692 0.0002 0.2000; 0.8329 0.2343 0.1885; 0.6719 0.1667 0.4442; 0.8343 0.4141 0.4512; 0.6722 0.9980 0.7027; 0.8348 0.2467 0.6906; 0.6799 0.1718 0.9336; 0.8379 0.4122 0.9518; 0.6546 0.4928 0.1929; 0.8459 0.7612 0.1864; 0.6661 0.6629 0.4482; 0.8379 0.9174 0.4397; 0.6820 0.5081 0.6905; 0.8383 0.7558 0.6944; 0.6698 0.6721 0.9524; 0.8508 0.9093 0.9376"}}, "run_times": ["one phase's search with PET-MAD, and its r²SCAN+rVV10 relaxations in our DFT code, 2 runs (96 atoms): 133 to 204 s each on 8 vCPUs (AMD EPYC).", "one phase's r²SCAN+rVV10 relaxations in our DFT code as a clamped film, with starts and steps from PET-MAD (96 atoms): 138 s on 8 vCPUs (Intel Xeon).", "one route's r²SCAN+rVV10 relaxations and elastic bands in our DFT code, with starts and steps from PET-MAD (96 atoms): 1,153 s on 8 vCPUs (Intel Xeon).", "r²SCAN+rVV10 single points in our DFT code, with a search for lower electronic states and Bader charges (96 atoms): 535 s on 8 vCPUs (AMD EPYC 9755).", "the phases, bands and saddle relaxed again in r²SCAN, in our DFT code, with steps from PET-MAD (96 atoms): 545 s on 8 vCPUs (AMD EPYC).", "r²SCAN single points in our DFT code, with a search for lower electronic states (96 atoms): 675 s on 8 vCPUs (Intel Xeon).", "the phases, bands and saddle relaxed again in PBEsol, in our DFT code, with steps from PET-MAD (96 atoms): 399 s on 8 vCPUs (Intel Xeon).", "PBEsol single points in our DFT code, with a search for lower electronic states (96 atoms): 58 s on 8 vCPUs (AMD EPYC 9755).", "the phases, bands and saddle relaxed again in LDA, in our DFT code, with steps from PET-MAD (96 atoms): 749 s on 8 vCPUs (Intel Xeon).", "LDA single points in our DFT code, with a search for lower electronic states (96 atoms): 93 s on 8 vCPUs (AMD EPYC).", "HSE06 single points in our DFT code, with a search for lower electronic states (96 atoms): 26 s on one H100."]}